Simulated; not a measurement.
{"formula": "KPaTe2Cl", "space_group": "P2_1/m", "property": "relaxed structure and formation energy", "method": {"name": "r²SCAN+rVV10", "program": "dft", "known_error": "On compounds of Pa to Cm in our tests, with or without rVV10, it missed over 50 measured formation enthalpies by 0.07 to 0.08 eV per atom and 147 volumes by 2.2% on average. Its competing phases and elements may have used any of our builds. Put on one zero, their energies agreed within 0.13 meV per atom in nine of ten, but about one magnetic run in fifty ended in another state."}, "notes": ["A learned potential took the relaxation's first steps, and DFT finished it. No distortion of lower symmetry was looked for, except any that an order of spins or orbitals brings, so the crystal may be unstable against one.", "The values with spin–orbit coupling rest on a further run, with no atom moved and the spins started along c. All the others leave it out. With Pa to Cm we haven't tested the coupling's effect on the formation energy against measurement, and it can differ much between functionals and between programs.", "The hull is built from a list of measured and predicted phases of these elements, in the same method. Most of those were relaxed by a learned potential and then loosely by DFT, which in a few left the potential's cell as it was.", "In our tests the cohesive energies of Th to Cm missed by up to 1 eV per atom.", "A label such as Te1 counts that element's sites, in the structure's order.", "The formation energy is relative to bcc K, tetragonal Pa, trigonal Te and Cl₂ molecules.", "Our list of phases has no other structure of this formula, so none was compared.", "Few compounds of Pa have been made, so a missing competing phase is likelier than usual.", "A partly filled 5f shell has several states in r²SCAN, and a calculation can end in one that is up to 0.1 eV per atom above the lowest, with another gap and another ranking of the magnetic orders.", "The moments on protactinium are the spins alone, without the orbital moment, which opposes the spin and is usually as large or larger. The real moments on protactinium, and their order, may be quite different, or they may vanish.", "Protactinium has no stable isotope, so this crystal is radioactive.", "Its gap is called direct or indirect in the zone of the magnetic cell, which is twice as large as the crystal's primitive cell and folds its bands. r²SCAN puts the filled 5f levels of protactinium too high and the empty ones too low, so the real gap may be much wider than r²SCAN's.", "With spin–orbit coupling a gap in r²SCAN+rVV10 is usually too narrow, so it needn't be nearer the real one than the gap without.", "r²SCAN+rVV10 can choose the wrong magnetic order, or give one to a crystal that really has none."], "structure": {"cell": {"a": 8.971, "b": 4.464, "c": 9.598, "beta": 104.82}, "sites": [["K", "2e", 0.2234, 0.25, 0.3133], ["Pa", "2e", 0.3276, 0.25, 0.8182], ["Te", "2e", 0.6386, 0.25, 0.3857], ["Te", "2e", 0.6874, 0.25, 0.9559], ["Cl", "2e", 0.0249, 0.25, 0.7306]], "relaxed_in": "r²SCAN+rVV10", "before_relaxation": {"source": "a calculated one from the Alexandria database", "space_group": "P2_1/m", "cell": {"a": 9.194, "b": 4.409, "c": 9.877, "beta": 105.7}, "sites": [["K", "2e", 0.2297, 0.25, 0.3174], ["Pa", "2e", 0.3299, 0.25, 0.827], ["Te", "2e", 0.6413, 0.25, 0.3764], ["Te", "2e", 0.6798, 0.25, 0.9533], ["Cl", "2e", 0.032, 0.25, 0.745]]}}, "values": {"formation_energy_eV_per_atom": -1.504, "energy_above_hull_meV_per_atom": 38, "cohesive_energy_eV_per_atom": 4.32, "band_gap_eV": 0.76, "gap_is_direct": true, "least_direct_gap_eV": 0.76, "density_g_per_cm3": 5.01, "volume_Å3_per_atom": 37.16, "magnetic_order": "antiferromagnetic", "kind_of_order_is_decided_in_this_method": true, "net_moment_μB_per_formula_unit": 0.0, "formation_energy_with_spin_orbit_eV_per_atom": -1.501, "band_gap_with_spin_orbit_eV": 0.59, "dimensions_of_bonding": 3, "is_polar": false, "nearest_neighbours_Å": {"Pa–Cl": 2.63, "Pa–Te": 3.03, "K–Cl": 3.1}, "neighbours": {"K": "2 Cl at 3.10 Å (92° apart) and 5 Te (3 at 3.61 and 2 at 3.66 Å)", "Pa": "1 Cl at 2.63 Å and 5 Te (2 at 3.03, 2 at 3.14 and 1 at 3.16 Å) [PaClTe₅ octahedron, angles 86 to 95°]", "Te1": "2 Pa at 3.03 Å (95° apart) and 3 K at 3.61 Å", "Te2": "3 Pa (2 at 3.14 and 1 at 3.16 Å) and 2 K at 3.66 Å", "Cl": "1 Pa at 2.63 Å and 2 K at 3.10 Å"}, "lowest_mixture_of_other_formulas": [{"formula": "PaTe2", "space_group": "Immm", "share_of_atoms": 0.6, "formation_energy_eV_per_atom": -1.044, "structure_is_by_analogy": true}, {"formula": "KCl", "space_group": "Fm-3m", "share_of_atoms": 0.4, "formation_energy_eV_per_atom": -2.288, "structure_is_from": "the Materials Project"}], "energy_above_that_mixture_meV_per_atom": 38}, "notes_on_the_results": {"notes": ["Through its 5 Te and 1 Cl, Pa shares edges with 4 Pa. That count leaves out K.", "Spin–orbit coupling changes the gap by at most a third, and on average narrows the direct gaps by under a third of the least one, so the bands are taken not to be inverted by it."]}, "run_times": {"relaxation_and_ground_state": ["The learned potential PET-MAD, first guess at the structure, which DFT may not use (10 atoms): 9 s on 4 vCPUs (AMD EPYC).", "r²SCAN+rVV10 single point (10 atoms, 24 k-points, spin-polarised): 98 s on 4 vCPUs (Intel Xeon).", "r²SCAN+rVV10 single point, 7 runs (spin-polarised, light settings): from 36 s (10 atoms, 120 k-points) to 4.6 min (20 atoms, 70 k-points) on 16 vCPUs (Intel Xeon), summing to 14 min.", "r²SCAN+rVV10 relaxation, 2 runs (10 atoms, spin-polarised): 8.0 min (240 k-points, 7 steps) and 11 min (120 k-points, 13 steps) on 16 vCPUs (Intel Xeon).", "r²SCAN+rVV10 single point, 14 runs (light settings): from 7 s (10 atoms, 144 k-points) to 82 s (20 atoms, 72 k-points, spin-polarised) on 16 vCPUs (Intel Xeon), summing to 8.7 min.", "r²SCAN+rVV10 relaxation, 2 runs (20 atoms, spin-polarised): 71 s (64 k-points, 2 steps) and 3.0 min (24 k-points, 8 steps) on 16 vCPUs (Intel Xeon).", "r²SCAN+rVV10 single point with band energies, 3 runs (20 atoms, spin-polarised): from 32 s (3×3×3 k-mesh, bands at 12 k-points) to 4.1 min (64 k-points, bands at 104 k-points) on 16 vCPUs (Intel Xeon), summing to 6.5 min.", "r²SCAN+rVV10+SOC single point with band energies, 2 runs (20 atoms, 3×3×3 k-mesh): 2.5 min (with a search for the band edges over many further k-points) and 3.5 min (bands at 12 k-points) on 16 vCPUs (Intel Xeon).", "Together these used 16 vCPU-hours."]}}